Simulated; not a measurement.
{"formula": "Pt4SeS3", "space_group": "P-4m2", "property": "orbital make-up of the electronic states", "method": {"name": "r²SCAN, with Löwdin's projections of the states", "program": "our DFT code", "known_error": "In our tests on 61 crystals, our DFT code and VASP agreed within 0.05 eV on a centre and 1 point on a share nine times in ten, but another choice of orbitals often changes a share by 10 to 60% of itself, and typically moves a centre by 0.1 eV, or by 0.3 for an early metal's d and 0.7 for a metal's p."}, "notes": ["Our DFT code projects the states on free atoms' orbitals, made orthogonal by Löwdin's method, and our own script averages over energy, so counts and shares are approximate.", "A shell's centre is the mean energy of the middle 80% of its filled states, over all its element's atoms, and its marks are the means around their 10% and 90% points. Its count includes its share of the bonds, so a formally empty shell has one too.", "Energies are from the valence-band top, and states are counted down to −12 eV, or −17 for Se 4p and S 3p. A shell may have gaps between its marks, so its centre is a mean and needn't be a level. Weight in a distant band can pull a mark far out, and the centre too.", "The shares of the highest filled and the lowest empty state are means over any states that are degenerate with them. Those within 0.3 eV can differ, since a flatter band nearby can outweigh that state.", "The rest of the states lies in shells that aren't named, such as most elements' outer s, or in no orbital, as between the atoms. Most metals' empty p shells aren't projected on, so their neighbours' counts and shares take in part of that weight.", "These states are calculated without spin–orbit coupling, which would split Pt 5d and Se 4p."], "values": {"filled_shells": {"Pt 5d": {"electrons_per_atom": 8.7, "centre_eV": -2.68, "lower_mark_eV": -5.9, "upper_mark_eV": -0.9}, "Se 4p": {"electrons_per_atom": 4.3, "centre_eV": -4.24, "lower_mark_eV": -6.9, "upper_mark_eV": -0.9}, "S 3p": {"electrons_per_atom": 4.4, "centre_eV": -4.63, "lower_mark_eV": -7.1, "upper_mark_eV": -1.0}}, "shares_within_0.3_eV_of_the_valence_band_top_percent": {"Pt 5d": 68, "S 3p": 13, "Se 4p": 5, "the rest": 13}, "shares_within_0.3_eV_of_the_conduction_band_bottom_percent": {"Pt 5d": 67, "S 3p": 8, "Se 4p": 2, "the rest": 23}, "shares_of_the_highest_filled_state_percent": {"Pt 5d": 73, "S 3p": 8, "Se 4p": 2, "the rest": 17}, "shares_of_the_lowest_empty_state_percent": {"Pt 5d": 73, "S 3p": 1, "the rest": 26}}, "structure": {"cell": {"a": 3.536, "c": 12.395}, "sites": [["Pt", "2g", 0, 0.5, 0.1331], ["Pt", "2g", 0, 0.5, 0.6221], ["Se", "1a", 0, 0, 0], ["S", "1d", 0, 0, 0.5], ["S", "2e", 0, 0, 0.2556]], "relaxed_in": "r²SCAN", "starting_structure": "a calculated one from the Materials Project"}, "ground_state": {"method": "r²SCAN", "program": "our DFT code", "energy_above_hull_meV_per_atom": 14, "magnetic_order": "none"}, "notes_on_the_results": {"notes": ["The remaining notes are on the crystal's structure and ground state.", "At its size, the gap in r²SCAN is typically 20 to 40% too narrow, by our tests, and can be under half the real one."]}, "run_times": {"this_property": ["Our DFT code, r²SCAN single point with density of states (8 atoms, 192 k-points, 1,280-point k-mesh for the density of states): 17 s on 16 vCPUs (AMD EPYC)."]}}